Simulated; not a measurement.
{"formula": "Zr2Al3Si2", "space_group": "C2/m", "property": "orbital make-up of the electronic states", "method": {"name": "r²SCAN, with Löwdin's projections of the states", "program": "our DFT code", "known_error": "In our tests on 61 crystals, our DFT code and VASP agreed within 0.05 eV on a centre and 1 point on a share nine times in ten, but another choice of orbitals often changes a share by 10 to 60% of itself, and typically moves a centre by 0.1 eV, or by 0.3 for an early metal's d and 0.7 for a metal's p."}, "notes": ["Our DFT code projects the states on free atoms' orbitals, made orthogonal by Löwdin's method, and our own script averages over energy, so counts and shares are approximate.", "A shell's centre is the mean energy of the middle 80% of its filled states, over all its element's atoms, and its marks are the means around their 10% and 90% points. Its count includes its share of the bonds, so a formally empty shell has one too.", "Energies are from the Fermi level, and states are counted down to −17 eV. A shell may have gaps between its marks, so its centre is a mean and needn't be a level. Weight in a distant band can pull a mark far out, and the centre too.", "Densities of states are of both spins, and are converged to about 5%, except beside narrow peaks and in dips. Those at the Fermi level are averaged over about 0.1 eV, so beside a steep edge they take in its tail.", "The rest of the states lies in shells that aren't named, such as most elements' outer s, or in no orbital, as between the atoms. Most metals' empty p shells aren't projected on, so their neighbours' counts and shares take in part of that weight."], "values": {"filled_shells": {"Zr 4d": {"electrons_per_atom": 3.4, "centre_eV": -2.83, "lower_mark_eV": -6.8, "upper_mark_eV": -0.6}, "Al 3p": {"electrons_per_atom": 2.1, "centre_eV": -4.64, "lower_mark_eV": -9.7, "upper_mark_eV": -1.6}, "Si 3p": {"electrons_per_atom": 2.9, "centre_eV": -4.56, "lower_mark_eV": -8.2, "upper_mark_eV": -2.0}}, "states_at_the_fermi_level_per_eV_per_atom": 0.36, "mean_states_per_eV_per_atom_in_ranges_from_the_fermi_level": {"−1.5 to 0 eV": 0.28, "−0.3 to 0 eV": 0.31, "0 to 0.3 eV": 0.47, "0 to 1.5 eV": 0.58}, "shares_at_the_fermi_level_percent": {"Zr 4d": 58, "Al 3p": 18, "Si 3p": 10, "the rest": 14}, "states_at_the_fermi_level_per_eV_per_atom_of_its_element": {"Zr 4d": 0.74, "Al 3p": 0.16, "Si 3p": 0.12}}, "structure": {"cell": {"a": 9.614, "b": 3.885, "c": 6.328, "beta": 98.56}, "sites": [["Zr", "4i", 0.3816, 0, 0.6798], ["Al", "2a", 0, 0, 0], ["Al", "4i", 0.3041, 0, 0.1343], ["Si", "4i", 0.0972, 0, 0.6355]], "relaxed_in": "r²SCAN", "starting_structure": "a calculated one from the Alexandria database"}, "ground_state": {"method": "r²SCAN", "program": "our DFT code", "energy_above_hull_meV_per_atom": 43, "magnetic_order": "none"}, "notes_on_the_results": {"notes": ["Within 1.5 eV of the Fermi level the density of states, per eV and atom and averaged over about 0.1 eV, is highest (0.72) at +0.80 eV. Within 1.5 eV of the Fermi level it is lowest (0.17) at −0.60 eV."]}, "run_times": {"this_property": ["Our DFT code, r²SCAN single point with density of states (7 atoms, 600 k-points, 3,564-point k-mesh for the density of states): 23 s on 16 vCPUs (AMD EPYC)."]}}